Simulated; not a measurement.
{"film": "amorphous Si₄O₅N₂", "guest": "K", "charge": "+1", "method": "Plane-wave PAW DFT in our DFT code, at Γ, in fixed periodic cells with one added atom of the guest. Many starts were proposed by a learned potential, and r²SCAN found every structure here, with a cutoff of 330 eV, coarse grids and a held total spin. Energies are single points at those structures, with a free spin and the program's search for lower electronic states, in r²SCAN, r²SCAN+rVV10 and PBEsol at 570 eV, and in HSE06 and DD-PBE0 at 510 eV. (The cutoffs are smooth, and the program's warnings quote their upper ends, 10% higher.) Another method may prefer another site, spin or path than r²SCAN's. DD-PBE0 is PBE0 with 1/ε∞ of exact exchange, here 0.39. A full shell with a wide gap was tested for a magnetic state only in r²SCAN. There is no spin–orbit coupling, and no thermal or zero-point term. A cell's highest filled and lowest empty Kohn–Sham levels are given where they lie at the guest, shifted for its images, which can put them outside the gap.", "cells": "The film is modelled by 6 periodic cells, with no surface, which were chosen from 32 for a low energy, a wide gap and few dangling bonds. First learned NEP potentials quenched them from the melt at a median rate of about 4 K/ps and a chosen density, with springs against gas molecules, and the learned PET-MAD-S 1.6 annealed those. r²SCAN, in an earlier build of our DFT code, then aged each by keeping whichever of over 100 local disturbances lowered it, and r²SCAN+rVV10 relaxed it to zero stress. This record uses 2 of them.", "check_against_measurements": "This film and charge haven't been checked. In the method's main check, which it missed, singly charged ions' barriers in SiO₂ and As₂Se₃ were about a quarter too low. Six looser comparisons were from 56% too low to 31% too high, and four disputed or doubtful measurements were missed by factors of 2 to 9.", "known_errors": "Cells' barriers scatter by a median 21% of their mean. A missed chain leaves a barrier too high, and a missed site too low. Searched twice as hard from another seed, 11 barriers under 2.8 eV moved by a mean of 7% (37% at worst). Higher ones are usually too high: 11 moved by a mean of 12% (39% at worst), mostly downwards. The RPA, at r²SCAN's structures, differed from 113 full shells' barriers by a mean of 4%, and VASP's r²SCAN from 14 barriers by 1%. In cells four times as large, 9 barriers at charge +1 moved by a mean of 1.4%, and 3 other saddles weren't found again. Real films have rarer and deeper traps, and other defects, than a few small cells do.", "film_alone": {"atoms_in_a_cell": {"N": 20, "O": 50, "Si": 40}, "density_g_per_cm3": 2.5, "r²SCAN_permittivity_at_Γ_as_a_median_of_three_cells": {"static": 4.71, "optical": 2.55}, "gap_at_Γ_eV": {"r²SCAN": 4.7, "r²SCAN+rVV10": 4.6, "PBEsol": 4.09, "HSE06": 5.65, "DD-PBE0": 7.7}}, "definitions": "A cell's barrier is the highest top on the lowest chain of hops found that takes the guest from its lowest site to a site at least 10 Å away, and counts from the lowest site. The search, in r²SCAN, pulled the guest from the low sites in many directions, ran elastic bands between some of them, converged the saddles that mattered, and relaxed to both sides of each. The other methods were run only at the first site and r²SCAN's one or two highest tops, so they can miss their own highest. It's that atom's own barrier, with no field and no other defect. The charge is the whole cell's, and the barrier has no correction for its images. The film's strain energy is that of its atoms as they stand, with the guest taken away, over the untouched film. Its lasting change compares the last site with the first, each emptied and relaxed. Two of the film's atoms count as bonded up to 0.33 Å over their covalent radii's sum, unless both are Si, Ge, B or P and they share two or more N, O or C neighbours. A bond is listed as broken or made only if their distance also changes by over 0.5 Å, and a metal's contacts with metals, Si or Ge aren't listed.", "this_charge's_mean_energy_over_the_stablest_at_mid-gap_eV": {"r²SCAN": 0.0, "HSE06": 0.0}, "mean_barrier_eV": {"r²SCAN": 1.95, "r²SCAN+rVV10": 1.93, "PBEsol": 1.8, "HSE06": 1.97, "DD-PBE0": 1.9}, "methods_spread_percent_of_r²SCAN's": 9, "methods_agree_on_the_cells'_order": true, "rates": {"about": "log₁₀ of the rate a second of such a move, from each method's mean barrier, with an assumed prefactor of 10¹³ a second, no field, and the film and the charge unchanged. An error of 0.2 eV is 1.5 powers of ten at 400 °C.", "100 °C": {"r²SCAN": -13.3, "r²SCAN+rVV10": -13.1, "PBEsol": -11.3, "HSE06": -13.6, "DD-PBE0": -12.7, "r²SCAN's_slowest_and_fastest_cells": [-19.5, -7.2]}, "400 °C": {"r²SCAN": -1.6, "r²SCAN+rVV10": -1.4, "PBEsol": -0.5, "HSE06": -1.7, "DD-PBE0": -1.2, "r²SCAN's_slowest_and_fastest_cells": [-5.0, 1.8]}}, "by_cell": {"cell 1": {"search": "234 pulls and 2 bands met 15 sites and 4 converged saddles, in 5,142 force calls, of which the last 3,577 gained little or nothing.", "barrier_eV": {"r²SCAN": 1.5, "r²SCAN+rVV10": 1.49, "PBEsol": 1.39, "HSE06": 1.52, "DD-PBE0": 1.47, "RPA on r²SCAN's orbitals, at Γ only, with a screening cutoff of 400 eV": 1.48}, "r²SCAN": {"lowest_site": {"film's_bonds_changed": "none", "neighbours_Å": "O 2.71, N 2.73, O 2.79, N 2.96, N 3.21, O 3.21, O 3.29", "guest's_Bader_charge_e": 0.89, "cell's_moment_μB": 0, "film's_strain_energy_eV": 0.22, "atoms_within_3.6_Å_of_the_guest_xyz": "O 1.96 1.50 1.11; N -1.66 -1.86 1.12; O -0.39 -0.34 2.74; N -1.50 0.83 -2.42; N -0.36 -2.04 -2.46; O -3.00 1.11 -0.28; O 0.94 2.10 -2.35; Si -1.15 -1.77 2.77; Si -1.06 -0.67 -3.25; N 3.48 -0.21 -0.28; Si 3.28 1.41 0.16"}, "highest_top": {"distance_from_the_lowest_site_Å": 9.7, "film's_bonds_changed_since_then": "none", "neighbours_Å": "O 2.39, O 2.53, O 2.54, O 2.67, N 2.77, O 3.07", "guest's_Bader_charge_e": 0.86, "cell's_moment_μB": 0, "film's_strain_energy_eV": 0.5, "atoms_within_3.6_Å_of_the_guest_xyz": "O 0.37 1.04 2.12; O -2.26 -0.96 0.59; O 0.63 0.17 -2.45; O -1.96 -0.13 -1.80; N 2.62 -0.66 -0.61; O -0.89 -1.17 2.69; Si -0.82 -0.41 -2.98; Si 2.12 -0.52 -2.27; Si -3.09 -0.29 -0.61; Si 0.24 -0.17 3.24; Si 1.61 2.11 2.13; Si -2.08 -1.95 1.87; Si 3.42 0.82 0.00; O 2.72 2.09 -0.83"}, "hops": [{"top_eV": 1.5, "neighbours_at_the_top_Å": "O 2.39, O 2.53, O 2.54, O 2.67, N 2.77, O 3.07", "next_site_eV": 1.34, "neighbours_there_Å": "O 2.52, N 2.71, O 2.74, O 2.76, O 2.81, O 2.87, O 2.94, O 3.18", "guest_moves_Å": 10.7, "film's_largest_move_Å": 0.3, "lesser_sites_passed": 3}], "film's_bonds_changed_at_the_end": "none", "lasting_change_in_the_film_eV": 0.0}}, "cell 2": {"search": "158 pulls and 6 bands met 16 sites and 9 converged saddles, in 4,313 force calls, of which the last 3,646 gained little or nothing.", "barrier_eV": {"r²SCAN": 2.41, "r²SCAN+rVV10": 2.38, "PBEsol": 2.21, "HSE06": 2.42, "DD-PBE0": 2.32}, "r²SCAN": {"lowest_site": {"film's_bonds_changed": "none", "neighbours_Å": "O 2.70, O 2.71, O 2.90, O 3.00, O 3.13, O 3.18, N 3.26", "guest's_Bader_charge_e": 0.91, "cell's_moment_μB": 0, "film's_strain_energy_eV": 0.21, "atoms_within_3.6_Å_of_the_guest_xyz": "O 0.45 0.51 2.61; O -0.17 0.62 -2.64; O -1.27 -2.61 0.01; O 1.98 -1.28 1.86; O 1.23 -2.77 -0.75; O 1.23 2.48 -1.56; N -1.95 1.64 2.03; O -2.01 -1.06 -2.53; Si -0.95 1.02 3.30"}, "highest_top": {"distance_from_the_lowest_site_Å": 5.1, "film's_bonds_changed_since_then": "none", "neighbours_Å": "O 2.31, O 2.47, O 2.50, O 2.61, N 2.72, O 2.72, O 2.94", "guest's_Bader_charge_e": 0.83, "cell's_moment_μB": 0, "film's_strain_energy_eV": 0.92, "atoms_within_3.6_Å_of_the_guest_xyz": "O -0.12 -2.30 0.17; O -0.51 2.12 1.17; O 1.55 1.84 -0.68; O -0.37 1.24 -2.26; N -1.42 -0.91 2.13; O -2.71 0.30 0.05; Si 1.27 1.20 -2.21; Si -0.37 -2.26 1.77; Si 0.54 2.85 0.17; O 1.74 -0.33 -2.35; O 1.02 -1.71 2.40; Si -2.86 -0.79 1.24; Si -0.36 -3.00 -1.26"}, "hops": [{"top_eV": 2.35, "neighbours_at_the_top_Å": "O 2.42, O 2.44, O 2.53, O 2.60, O 2.83, O 2.83, O 2.91", "next_site_eV": 0.52, "neighbours_there_Å": "O 2.61, O 2.63, O 2.69, O 2.87, N 2.88, O 2.95, N 2.98, O 3.17, O 3.25", "guest_moves_Å": 5.7, "film's_largest_move_Å": 0.1}, {"top_eV": 2.41, "neighbours_at_the_top_Å": "O 2.31, O 2.47, O 2.50, O 2.61, N 2.72, O 2.72, O 2.94", "next_site_eV": 1.0, "neighbours_there_Å": "O 2.52, O 2.61, N 2.63, O 2.64, O 2.73, O 2.79, O 2.96", "guest_moves_Å": 5.6, "film's_largest_move_Å": 0.2}, {"top_eV": 1.58, "neighbours_at_the_top_Å": "O 2.43, O 2.50, O 2.63, O 2.66, O 2.71, O 3.05", "next_site_eV": 0.5, "neighbours_there_Å": "O 2.58, O 2.60, N 2.77, O 2.79, O 2.88, O 2.95, O 3.14", "guest_moves_Å": 3.9, "film's_largest_move_Å": 0.2}, {"top_eV": 1.08, "neighbours_at_the_top_Å": "O 2.38, O 2.62, N 2.87, N 2.95, O 3.13, O 3.17, O 3.17", "next_site_eV": 0.0, "neighbours_there_Å": "O 2.70, O 2.71, O 2.90, O 3.00, O 3.13, O 3.18, N 3.26", "guest_moves_Å": 3.7, "film's_largest_move_Å": 0.1}], "film's_bonds_changed_at_the_end": "none", "lasting_change_in_the_film_eV": 0.0}}}, "doubts": ["Some of these results are doubtful; see the notes after them."], "notes_on_the_results": {"doubts": ["In cell 1 a clearly lower chain goes 9.5 Å, so the barrier depends much on the distance that is asked."]}, "run_times": ["further relaxations at one charge, in r²SCAN at the searches' cutoff, in our DFT code, 2 runs (111 atoms): 504 to 1,982 s each on 8 vCPUs (AMD EPYC, Intel Xeon).", "a stretch of the search for hops, in r²SCAN at the searches' cutoff, in our DFT code, 2 runs (111 atoms): 5,517 to 5,586 s each on 16 vCPUs (Intel Xeon).", "single points in r²SCAN, with the search for lower states, in our DFT code, 5 runs (110 to 111 atoms): 76 to 405 s each on 8 vCPUs (AMD EPYC, AMD EPYC 9755, Intel Xeon).", "single points in r²SCAN, then r²SCAN+rVV10, then PBEsol, with the search for lower states, in our DFT code, 5 runs (111 atoms): 56 to 100 s each on 8 vCPUs (AMD EPYC, Intel Xeon).", "single points in HSE06, then DD-PBE0, with the search for lower states, in our DFT code, 5 runs (111 atoms): 16 to 19 s each on one H100.", "relaxations of the film with the guest taken out, in r²SCAN at the searches' cutoff, in our DFT code, 2 runs (110 atoms): 330 to 337 s each on 4 vCPUs (Intel Xeon).", "single point with r²SCAN, then the RPA, in our DFT code, 2 runs (111 atoms): 45 to 46 s each on one H100."]}